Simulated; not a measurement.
{"formula": "C12H12Br4O2", "space_group": "C2/c", "property": "Bader charges", "method": {"name": "r²SCAN+rVV10, with Bader's analysis of the density", "program": "our DFT code", "known_error": "In our tests on over 100 crystals, our DFT code's and VASP's mean charges of an element differed by 0.01 e in the median, and by about 0.3 e at most, in perchlorates, where our DFT code's match a calculation with all the electrons."}, "notes": ["Sites are numbered by element in the order of the structure's list, and are given only where an element's atoms differ by 0.05 e or more.", "A Bader charge is not an oxidation state: in a salt it's usually smaller, and in an alloy it also counts how the atoms share the space.", "Our own script averages the atoms' charges, and gives any maximum of the density on a bond between two like atoms of a non-metal or metalloid to those atoms.", "The remaining notes are on the crystal's structure and ground state.", "In a crystal of molecules, the gap in r²SCAN+rVV10 was typically 35 to 45% narrower than by G₀W₀ in our tests."], "structure": {"cell": {"a": 17.263, "b": 12.45, "c": 7.271, "beta": 115.03}, "sites": [["C", "8f", 0.0428, 0.0484, 0.268], ["C", "8f", 0.0431, 0.1474, 0.7675], ["C", "8f", 0.048, 0.3505, 0.807], ["C", "8f", 0.0842, 0.0487, 0.7845], ["C", "8f", 0.0923, 0.2493, 0.7813], ["C", "8f", 0.1783, 0.3198, 0.6299], ["H", "8f", 0.0754, 0.4218, 0.7717], ["H", "8f", 0.0762, 0.1239, 0.2838], ["H", "8f", 0.1546, 0.2433, 0.9128], ["H", "8f", 0.1675, 0.4047, 0.6507], ["H", "8f", 0.189, 0.3114, 0.4934], ["H", "8f", 0.2355, 0.2925, 0.7613], ["O", "8f", 0.1063, 0.2559, 0.6027], ["Br", "8f", 0.0769, 0.3673, 0.1011], ["Br", "8f", 0.2009, 0.0452, 0.8292]], "relaxed_in": "r²SCAN+rVV10", "starting_structure": "a measured one from the Crystallography Open Database"}, "values": {"mean_charges_e": {"C": 0.17, "H": 0.05, "O": -1.1, "Br": -0.12}, "charges_of_unlike_sites_e": {"C1": 0.04, "C2": 0.03, "C3": 0.0, "C4": -0.1, "C5": 0.56, "C6": 0.48, "H1": 0.1, "H2": 0.1, "H3": 0.05, "H4": 0.02, "H5": 0.05, "H6": 0.02, "Br1": -0.15, "Br2": -0.08}, "mean_basin_volumes_Å3": {"C": 8.8, "H": 6.5, "O": 13.3, "Br": 35.3}}, "ground_state": {"method": "r²SCAN+rVV10", "program": "our DFT code", "energy_above_hull_meV_per_atom": 233, "magnetic_order": "none"}, "notes_on_the_results": {"notes": ["The remaining notes are on the crystal's structure and ground state.", "Its volume ends 5% smaller than in the measured structure from which it began. The calculation leaves out thermal and zero-point expansion."]}, "run_times": {"this_property": ["Our DFT code, r²SCAN+rVV10 single point with Bader charges (60 atoms, 72 k-points): 52 s on 16 vCPUs (Intel Xeon)."]}}